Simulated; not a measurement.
{"step": "CF3CO* → CCF3* + O*", "face": "Ir(111)", "about": "Part of a network of reactions for the thermal atomic layer deposition of Ir on itself. The slab was cut from the crystal at rev-vdW-DF2's lattice (a = 3.859 Å), and is 11.1 Å thick, with its lowest 67% of atoms held. In rev-vdW-DF2's tests of this slab with Cl, CO and an adatom, a finer k-mesh than the energies' moved an energy of adsorption by up to 0.02 eV (1.0%), a wider cell (where the site was the same) by 0.05 eV (2.3%), and more held layers by 0.06 eV (2.9%), where the percentages are of those energies' mean size.", "method": "Plane-wave PAW DFT in our DFT code. rev-vdW-DF2 made the structures and vibrations, from starts that learned potentials proposed, and r²SCAN+rVV10, optB88-vdW and RPBE are single points on those structures. optB88-vdW is close kin to rev-vdW-DF2, so their agreement shows little, and RPBE has no dispersion, so it binds large fragments too weakly. A star marks what is adsorbed. Each fragment is alone in its cell on a clean face, where a film that grows is crowded and rough. Energies are electronic, with no zero-point energy unless they say so. The slab is Ir96, with its lowest 64 atoms held, in a cell of 1.03 nm² by 27.5 Å, with a dipole correction. Its k-mesh is 2×2 shifted for structures and 3×3 shifted for energies, which are extrapolated from a Gaussian smearing of 0.2 eV. Each energy had a search for lower electronic states. rev-vdW-DF2's also tested for a magnet, and the other methods have spin only where it found one. Wavenumbers are with the slab held still, so by the reduced mass the stretch of a bond to one of its atoms is too low, by up to about half where that atom is much the lighter. Reactants and products are each at their lowest found, and apart, from runs that aren't among those timed here. Atoms count as bonded within 1.22 times the sum of their covalent radii plus 0.1 Å, and hollows of different stacking aren't told apart.", "search": "The learned potential PET-MAD began 18 scans and 40 guesses with the bonds half made, and refined the lowest, which it also tried at 24 other places. Another learned potential climbed from 32 copies of the lowest tops. DFT tried 3 of the lowest paths, and a lower one may exist. Moves between sites and conformers are taken to be faster than the step. One calculator jumped between all these structures, which is the likely cause of any warning on its trajectory's energy.", "known_errors": ["Against 15 barriers of small molecules on Ru, Rh, Ir and NiAl, derived from measurements (three are those of functionals that match molecular beams, one of them RPBE), the mean absolute error was 0.41 eV (46% of the mean size) in rev-vdW-DF2, 0.50 (55%) in r²SCAN+rVV10, 0.35 (39%) in optB88-vdW and 0.16 (18%) in RPBE. On average rev-vdW-DF2 put the 7 from the gas 0.56 eV (77%) too low, the 5 splittings on the surface 0.29 eV (31%) too low and the 3 recombinations 0.28 eV (22%) too high. In rev-vdW-DF2, 29 differences between them of over 0.2 eV (0.87 on average) were 58% off, and 86% had the right sign. So rev-vdW-DF2 missed our pass mark (0.2 eV and 25%, with differences under 50% off and 85% right in sign). RPBE met it. Trends between faces are barely tested. No measured case had a halogen, a precursor or a large ligand, or was on Mo or a silicide.", "A random 162 steps were searched again on PET-MAD alone, about three times as hard and from another seed. In rev-vdW-DF2 its top was over 0.1 eV lower (about 14% of a typical barrier) in 24, and that much higher in 11. Only 10 of the lower ones were converged saddles that lead to the products, and those were at most 0.5 eV lower.", "As a test of the program alone, VASP made r²SCAN+rVV10 single points on the same structures for 1099 steps of smaller fragments without spin. Its barriers differed from our DFT code's by a mean 0.004 eV (0.6% of their mean size), and by at most 0.03."], "outcome": "The top is a saddle that was converged on DFT's forces, with a negative curvature along its mode. DFT relaxations from its two sides gave the structures before and after it. Those could stop at 0.05 eV/Å, so either may be a shelf and no true minimum.", "top_above_the_reactants_eV": {"rev-vdW-DF2": 1.4, "r²SCAN+rVV10": 1.47, "optB88-vdW": 1.46, "RPBE": 1.62, "range": "0.22 eV, 15% of their mean size (0.07 eV without RPBE)"}, "reaction_energy_eV": {"rev-vdW-DF2": -0.44, "r²SCAN+rVV10": -0.5, "optB88-vdW": -0.38, "RPBE": -0.24, "range": "0.26 eV, 67% of their mean size (0.12 eV without RPBE)", "signs": "agree"}, "rates": {"about": "By transition-state theory, at kT/h over the highest in free energy of the top and the two sides, with no tunnelling, diffusion or count of equivalent paths. Where two fragments meet, a constant is per site, and is to be multiplied by both coverages. The adsorbate's atoms vibrate harmonically on a rigid slab, with imaginary modes and those under 50 cm⁻¹ raised to that, which understates the entropy of what is loosely bound.", "°C": [200, 300, 400], "forward": {"rev-vdW-DF2_zero_point_change_to_the_top_eV": -0.07, "rev-vdW-DF2_prefactor_over_the_top_at_300_°C_per_s": "4.9e+12", "log10_rate_constant_per_s": {"rev-vdW-DF2": [-1.5, 1.0, 2.8], "r²SCAN+rVV10": [-2.3, 0.4, 2.2], "optB88-vdW": [-2.1, 0.5, 2.4], "RPBE": [-3.9, -0.9, 1.1], "range": [2.4, 1.9, 1.7], "range_without_RPBE": [0.8, 0.6, 0.6]}}, "backward": {"rev-vdW-DF2_zero_point_change_to_the_top_eV": -0.03, "rev-vdW-DF2_prefactor_over_the_top_at_300_°C_per_s": "7.8e+12", "log10_rate_constant_per_s": {"rev-vdW-DF2": [-6.5, -3.1, -0.7], "r²SCAN+rVV10": [-7.8, -4.2, -1.6], "optB88-vdW": [-6.4, -3.0, -0.6], "RPBE": [-6.7, -3.2, -0.8], "range": [1.4, 1.2, 1.0], "range_without_RPBE": [1.4, 1.2, 1.0]}}}, "in_rev-vdW-DF2": {"apart": {"CF3CO*": "O to 1 Ir; C to 1 Ir", "CCF3*": "C to 3 Ir", "O*": "O to 3 Ir"}, "along_the_path": {"before": {"eV_against_the_top_on_the_structures_mesh": -1.25, "parting_O1–C2_Å": 1.32, "bonded": "O to 1 Ir; C to 2 Ir"}, "top": {"eV_against_the_top_on_the_structures_mesh": 0.0, "parting_O1–C2_Å": 1.84, "bonded": "O to 2 Ir; C to 3 Ir"}, "after": {"eV_against_the_top_on_the_structures_mesh": -1.56, "parting_O1–C2_Å": 2.94, "bonded": "O to 3 Ir; C to 3 Ir"}}, "at_the_top": {"bonds_to_the_slab_Å": {"O1–Ir(s)": [2.02, 2.08], "C2–Ir(s)": [1.96, 2.04, 2.44]}, "own_bonds_Å": {"C2–C3": 1.52, "C3–F4": 1.36, "C3–F5": 1.35, "C3–F6": 1.35}, "bader_charge_e": -0.9, "bader_charges_e": {"O1": -0.68, "C2": -0.16, "C3": 1.8, "F4": -0.62, "F5": -0.62, "F6": -0.61}, "work_function_eV": {"clean": 5.75, "with_it": 6.06}, "d_band_centre_of_the_bonded_atoms_when_clean_eV": -2.13, "largest_move_of_a_slab_atom_Å": 0.18, "wavenumbers_cm-1": "504i 45 55 73 191 224 262 315 380 491 511 546 653 684 923 1061 1103 1185", "structure_Å": "O1 0.00 0.00 1.63; C2 -0.78 1.66 1.42; C3 -0.81 2.05 2.89; F4 -1.34 3.29 3.04; F5 0.42 2.07 3.43; F6 -1.57 1.20 3.61; Ir(s) -0.70 -1.11 0.09; Ir(s) 0.76 1.25 0.15; Ir(s) -2.14 1.29 0.06; Ir(s) -0.70 3.67 0.04"}}, "run_times": ["a search for a fragment's poses with the learned potential PET-MAD (102 atoms): 663 s on 16 vCPUs (Intel Xeon).", "a search for a step's saddles with the learned potential PET-MAD (102 atoms): 776 s on 16 vCPUs (Intel Xeon).", "rev-vdW-DF2 search for a saddle and its ends in our DFT code, with the learned potential PET-MAD choosing the steps, 2 runs (102 atoms): 1,006 to 2,311 s each on 16 vCPUs (Intel Xeon).", "rev-vdW-DF2 relaxation of a slab in our DFT code (96 atoms): 58 s on 16 vCPUs (AMD EPYC).", "rev-vdW-DF2 single point on a slab in our DFT code, with a search for lower electronic states, 3 runs (96 to 102 atoms): 30 to 658 s each on 16 vCPUs (AMD EPYC, Intel Xeon).", "r²SCAN+rVV10 single point on a slab in our DFT code, with a search for lower electronic states, 2 runs (96 to 102 atoms): 206 to 397 s each on 16 vCPUs (AMD EPYC, Intel Xeon).", "optB88-vdW single point on a slab in our DFT code, with a search for lower electronic states, 2 runs (96 to 102 atoms): 52 to 80 s each on 16 vCPUs (AMD EPYC).", "RPBE single point on a slab in our DFT code, with a search for lower electronic states, 2 runs (96 to 102 atoms): 39 to 68 s each on 16 vCPUs (AMD EPYC).", "searches for saddles and their ends with a learned potential, and not DFT (102 atoms): 15 s on one shared H100.", "rev-vdW-DF2 force constants of an adsorbate by finite differences in our DFT code (102 atoms): 1,638 s on 16 vCPUs (Intel Xeon)."]}